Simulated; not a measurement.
{"formula": "BaMg2P2", "space_group": "P-3m1", "property": "point defect", "of": {"defect": "Mg on Ba's site"}, "method": {"name": "HSE06 supercell at one k-point, with the atoms held where r²SCAN+rVV10 left them after a search in PBEsol, and corrected for its size", "program": "VASP 6.6.1, with our DFT code for the band gap and the permittivities, and pydefect 0.10.1 for the correction", "known_error": "This sort of defect wasn't checked systematically, but donors' levels deeper than 0.1 eV were 0.3 eV from measured ones on average, and anion vacancies' 0.5 eV."}, "notes": ["Charges from +4 to −2 were calculated, in a supercell of 50 atoms whose images lie 10.7 Å apart. There, at one mean-value k-point, away from Γ, VASP relaxed 27 defect structures with PBEsol, and then, with r²SCAN+rVV10, the best at each charge that the defect held. A relaxation stops, often at its first step in the second functional, once it is predicted to gain under 4 meV more in the first or 8 meV in the second, and that gain is counted. One that runs out of steps may have up to 50 meV left. The size correction (after Kumagai and Oba) uses a static permittivity of 13.3 to 15.6 by axis.", "An electron that might trap itself beside it wasn't sought. This Mg has no valence electron left to give once the defect's charge is 0, so at +2 the further holes are on the host's atoms. Only the nearest neighbours are listed, so longer bonds may be left out.", "The remaining notes are on the crystal's structure and ground state.", "The gap in r²SCAN+rVV10 is typically 20 to 30% too narrow, by our tests."], "caution": "Some of these results are doubtful; see the notes after them.", "values": {"host_band_gap_eV": 1.79, "stable_charges": [2, 0], "further_charges_may_be_stable": true, "transition_levels": [{"charges": "+2/0", "above_valence_band_eV": 0.13, "below_conduction_band_eV": 1.66}]}, "structure": {"cell": {"a": 4.354, "c": 7.581}, "sites": [["Ba", "1a", 0, 0, 0], ["Mg", "2d", "1/3", "2/3", 0.3772], ["P", "2d", "1/3", "2/3", 0.7231]], "relaxed_in": "r²SCAN+rVV10", "starting_structure": "a calculated one from the Materials Project"}, "ground_state": {"method": "r²SCAN+rVV10", "program": "our DFT code", "energy_above_hull_meV_per_atom": 0, "magnetic_order": "none"}, "notes_on_the_results": {"notes": ["VASP then ran HSE06 on three of the defect's structures and on the perfect cell, with the atoms held. Those are the states that were stable in r²SCAN or might become so, and the hybrid hasn't tested any other charge. The valence-band top is the perfect cell's highest level, moved by r²SCAN's step from its k-point to the true top, and the gap of 1.8 eV is HSE06's by our DFT code.", "As the Fermi level rises through the gap, the defect's charge goes from +2 to 0. (+2/0) lies 0.13 eV above the valence-band top and 1.66 eV below the conduction-band bottom. It takes more than one electron at once, and there the charge +1 lies at most 0.13 eV higher (which is what a free hole adds to the charge of 0), so the size of any negative U isn't known. No negative state was found to be stable in the gap.", "Counting from the valence-band top, the study from r²SCAN+rVV10's energies, in the same gap, has (+2/0) at 0.07 eV.", "At a charge of 0, it has 4 P at 2.75 to 3.36 Å and 5 Mg at 3.32 to 3.95 Å, where Ba had 6 P at 3.27 Å and 6 Mg at 3.81 Å (of which 1 Mg is now 4.28 Å away and 2 P are now 3.59 to 3.78 Å away), and lies 0.5 Å off the site. At a charge of +2, it has 5 P at 2.67 to 2.86 Å and 3 Mg at 3.30 to 3.40 Å, where Ba had 6 P at 3.27 Å and 6 Mg at 3.81 Å (of which 3 Mg are now 4.30 to 4.49 Å away and 1 P is now 4.04 Å away), and lies 0.7 Å off the site, and 2 P atoms have moved 1.1 to 1.2 Å towards the defect's site, and two P have formed a bond of 2.36 Å.", "That near the valence-band top, and at so high a charge, (+2/0) may not lie in the gap at all, given the error of the correction for the cell's size."]}, "run_times": {"this_property": ["Our DFT code, r²SCAN single point, 2 runs (5 atoms): 5 s (81 k-points) and 7 s (375 k-points) on 4 vCPUs (AMD EPYC).", "Our DFT code, r²SCAN single point with band energies, 4 runs (5 atoms): from 4 s (81 k-points, bands at 12 k-points) to 7 s (81 k-points, bands at 68 k-points) on 4 vCPUs (AMD EPYC), summing to 23 s.", "Our DFT code, HSE06 single point (5 atoms, 144 k-points): 18 s on 16 vCPUs (AMD EPYC).", "Our DFT code, r²SCAN DFPT Γ-point phonons, permittivity and Born charges with their ground state (5 atoms, 144 k-points, further k-points of its own for the field's response): 20 s on 16 vCPUs (AMD EPYC).", "pydefect, finite-size charge corrections, 36 runs: 2 to 3 s each on 4 vCPUs, summing to 85 s.", "Its runs, timed or not, include those on the perfect crystal, and the semilocal search for the defect's structures."]}}